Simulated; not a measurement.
{"formula": "Ca3In2Cl8", "space_group": "C2/m", "property": "refractive index and optical absorption", "method": {"name": "r²SCAN+rVV10 by independent particles, moved to HSE06's gap, without excitons, local fields, phonons or spin–orbit coupling", "program": "dft", "known_error": "In our tests on 54 crystals with direct gaps over 1.2 eV, it missed the refractive index measured below the gap by 3% on average, while Abbe numbers were about a quarter too high, and absorption near the edge was often only half the measured."}, "notes": ["The onsets rest on HSE06's gap, which is too narrow in such halides, and leave out excitons, which lower a real edge and so take back part of that error. In our tests on five, that gap lay from 1.5 eV under the measured edge of absorption to 0.3 above it.", "Coordinates of k are in the reciprocal axes of the conventional cell.", "The remaining notes are on the crystal's structure and ground state.", "The gap of a halide in r²SCAN+rVV10 is typically 25 to 35% too narrow, by our tests."], "structure": {"cell": {"a": 15.211, "b": 8.096, "c": 7.003, "beta": 108.58}, "sites": [["Ca", "2a", 0, 0, 0], ["Ca", "4h", 0, 0.2577, 0.5], ["In", "4i", 0.2768, 0, 0.8416], ["Cl", "4i", 0.1, 0, 0.403], ["Cl", "4i", 0.388, 0, 0.5511], ["Cl", "8j", 0.1038, 0.2341, 0.8959]], "relaxed_in": "r²SCAN+rVV10", "starting_structure": "a calculated one from the Alexandria database"}, "values": {"refractive_index_at_long_wavelengths": 1.78, "electronic_permittivity": 3.15, "refractive_index_at_589_nm": 1.82, "refractive_index_at_589_nm_by_polarisation": {"along c": 1.82, "along b": 1.82, "perpendicular to the bc plane": 1.83}, "birefringence_at_long_wavelengths": 0.013, "birefringence_at_589_nm": 0.014, "abbe_number": 23, "onset_of_direct_absorption_at_1_per_μm_eV": 4.75, "onset_above_band_gap_eV": 0.03, "onset_of_direct_absorption_at_10_per_μm_eV": 4.83, "direct_absorption_at_589_nm_per_μm": 0, "efficiency_of_an_ideal_solar_cell_0.5_μm_thick_by_direct_absorption_percent": 0.0}, "ground_state": {"method": "r²SCAN+rVV10", "program": "dft", "energy_above_hull_meV_per_atom": 49, "magnetic_order": "none"}, "notes_on_the_results": {"notes": ["Every transition is moved up by 0.54 eV, which makes the least direct gap 4.75 eV, as in HSE06. The band gap in HSE06 is 4.73 eV, and without phonons nothing is absorbed between the two.", "The transition across r²SCAN+rVV10's least direct gap, at the zone-boundary point k = (1, 0, 0), is allowed: its Kane energy 2|p|²/m is 2.43 eV, as a mean over polarisations.", "The polarisations' onsets lie close together: their spread, from where one reaches 1 per μm to where all do, is 0.01 eV.", "Up to 12 eV, the mean ε₂, smoothed by 0.1 eV, has peaks of 3.8 at 5.5 eV, 4.7 at 7.7 eV and 3.1 at 9.6 eV."]}, "run_times": {"this_property": ["HSE06 single point with band energies (13 atoms, 16 k-points, bands at 6 k-points): 22 s on 16 vCPUs (Intel Xeon).", "r²SCAN+rVV10 single point with independent-particle optics (13 atoms, 48 k-points, 143 bands, k·p interpolation between the k-points): 1.9 min on 4 vCPUs (Intel Xeon).", "r²SCAN+rVV10 single point with independent-particle optics (13 atoms, 48 k-points, 1 k-point for the optics, 50 empty bands): 55 s on 4 vCPUs (Intel Xeon).", "Together these used 17 vCPU-minutes."]}}